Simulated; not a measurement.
{"formula": "Gd3Al4AmO12", "space_group": "Pm", "property": "relaxed structure and formation energy", "method": {"name": "r²SCAN", "program": "dft", "known_error": "On compounds of Pa to Cm in our tests, with or without rVV10, it missed over 50 measured formation enthalpies by 0.07 to 0.08 eV per atom and 147 volumes by 2.2% on average."}, "notes": ["DFT took every step of the relaxation. No distortion of lower symmetry was looked for, except any that an order of spins or orbitals brings, so the crystal may be unstable against one.", "The values with spin–orbit coupling rest on a further run, with no atom moved and the spins started along c. All the others leave it out. With Pa to Cm we haven't tested the coupling's effect on the formation energy against measurement, and it can differ much between functionals and between programs.", "The hull is built from a list of measured and predicted phases of these elements, in the same method. Most of those were relaxed by a learned potential and then loosely by DFT, which in a few left the potential's cell as it was.", "In our tests the cohesive energies of Th to Cm missed by up to 1 eV per atom.", "The density takes Am's mass number as 243.", "A label such as Gd1 counts that element's sites, in the structure's order.", "Our list of phases has no other structure of this formula, so none was compared.", "Nearly all the compounds of Am from which the hull is built are copies of like elements' compounds, so a missing competing phase is likelier than usual.", "A partly filled 5f shell has several states in r²SCAN, and a calculation can end in one that is up to 0.1 eV per atom above the lowest, with another gap and another ranking of the magnetic orders. In our tests against measurement, r²SCAN bound trivalent americium too weakly, by about 0.8 eV for each Am atom, and tetravalent by 0.4. So it can make americium divalent where it really isn't.", "The moments on americium are the spins alone, without the orbital moment. In trivalent americium, the usual kind, the orbital moment cancels the spin, so americium may really have no moment.", "Americium has no stable isotope, so this crystal is radioactive.", "With spin–orbit coupling a gap in r²SCAN is usually too narrow, so it needn't be nearer the real one than the gap without.", "r²SCAN can choose the wrong magnetic order, or give one to a crystal that really has none."], "caution": "Some of these results are doubtful; see the notes after them.", "structure": {"cell": {"a": 5.26, "b": 7.477, "c": 5.302, "beta": 89.88}, "sites": [["Gd", "1a", 0, 0, 0], ["Gd", "1a", 0.486, 0, 0.4965], ["Gd", "1b", 0.4989, 0.5, 0.4244], ["Al", "2c", 0.4921, 0.2484, 0.9596], ["Al", "2c", 0.9911, 0.2489, 0.4615], ["Am", "1b", 0.9857, 0.5, 0.9336], ["O", "1a", 0.5625, 0, 0.9416], ["O", "1a", 0.9218, 0, 0.4499], ["O", "1b", 0.0609, 0.5, 0.4626], ["O", "1b", 0.4308, 0.5, 0.9785], ["O", "2c", 0.2062, 0.2141, 0.7458], ["O", "2c", 0.2754, 0.2103, 0.2443], ["O", "2c", 0.7036, 0.2866, 0.6716], ["O", "2c", 0.7747, 0.2805, 0.176]], "relaxed_in": "r²SCAN", "before_relaxation": {"source": "a guess, made by putting other elements into another crystal's structure, with its cell estimated from like compounds, by learned potentials and a fit to DFT's volumes", "space_group": "Pm", "cell": {"a": 5.289, "b": 7.522, "c": 5.372, "beta": 90.1}, "sites": [["Gd", "1a", 0, 0, 0], ["Gd", "1a", 0.4824, 0, 0.4991], ["Gd", "1b", 0.5002, 0.5, 0.4129], ["Al", "2c", 0.4913, 0.2495, 0.9562], ["Al", "2c", 0.9909, 0.2495, 0.4563], ["Am", "1b", 0.9818, 0.5, 0.9152], ["O", "1a", 0.5653, 0, 0.9378], ["O", "1a", 0.9173, 0, 0.4399], ["O", "1b", 0.0652, 0.5, 0.4701], ["O", "1b", 0.4211, 0.5, 0.9736], ["O", "2c", 0.2026, 0.2107, 0.7452], ["O", "2c", 0.279, 0.2105, 0.2447], ["O", "2c", 0.7026, 0.2893, 0.6672], ["O", "2c", 0.7782, 0.2869, 0.1687]]}}, "values": {"formation_energy_eV_per_atom": -3.508, "energy_above_hull_meV_per_atom": 5, "cohesive_energy_eV_per_atom": 6.65, "band_gap_eV": 0.62, "density_g_per_cm3": 8.08, "volume_Å3_per_atom": 10.43, "magnetic_order": "ferrimagnetic", "kind_of_order_is_decided_in_this_method": false, "net_moment_μB_per_formula_unit": 1.0, "formation_energy_with_spin_orbit_eV_per_atom": -3.514, "band_gap_with_spin_orbit_eV": 0.48, "dimensions_of_bonding": 3, "is_polar": true, "nearest_neighbours_Å": {"Al–O": 1.89, "Gd–O": 2.31, "Am–O": 2.35}, "neighbours": {"Gd1 and Gd2": "10 O (8 at 2.31 to 2.60 and 2 at 2.95 to 2.98 Å) [2 more O at 3.10 to 3.17 Å]", "Gd3": "10 O at 2.31 to 2.96 Å [2 more O at 3.14 Å]", "Al1 and Al2": "6 O at 1.89 to 1.91 Å [AlO₆ octahedron]", "Am": "10 O at 2.35 to 2.93 Å [2 more O at 3.12 Å]", "O1 and O2": "2 Al at 1.90 Å (157 to 158° apart) and 4 Gd (2 at 2.31 to 2.42 and 2 at 2.95 to 2.98 Å)", "O3": "2 Al at 1.91 Å (158° apart), 1 Gd at 2.31 Å and 2 Am at 2.53 and 2.83 Å", "O4": "2 Al at 1.91 Å (160° apart), 2 Am at 2.35 and 2.93 Å and 2 Gd at 2.39 and 2.96 Å", "O5, O7 and O8": "2 Al at 1.89 to 1.91 Å (155 to 159° apart), 2 Gd at 2.33 to 2.60 Å and 1 Am at 2.36 to 2.63 Å", "O6": "2 Al at 1.91 Å (157° apart) and 3 Gd (1 at 2.34, 1 at 2.50 and 1 at 2.64 Å)"}, "shortest_distances_of_other_pairs_Å": {"Gd–Al": 3.07, "Al–Am": 3.13, "Gd–Am": 3.65, "Gd–Gd": 3.67, "Al–Al": 3.71}, "lowest_mixture_of_other_formulas": [{"formula": "GdAlO3", "space_group": "Pnma", "share_of_atoms": 0.75, "formation_energy_eV_per_atom": -3.579, "structure_is_from": "the Materials Project"}, {"formula": "AlAmO3", "space_group": "Pnma", "share_of_atoms": 0.25, "formation_energy_eV_per_atom": -3.312, "structure_is_by_analogy": true}], "energy_above_that_mixture_meV_per_atom": 5}, "notes_on_the_results": {"notes": ["Through its 10 O, Gd1 shares faces with 2 Gd and 4 Al, edges with 2 Gd, 4 Al and 2 Am, and corners with 8 Gd. Through its 10 O, Gd2 shares faces with 2 Gd and 4 Al, edges with 4 Gd and 4 Al, and corners with 4 Gd and 4 Am. Through its 10 O, Gd3 shares faces with 4 Al and 2 Am, edges with 2 Gd, 4 Al and 2 Am, and corners with 8 Gd. Through its 6 O, each Al shares faces with 3 Gd and 1 Am, edges with 3 Gd and 1 Am, and corners with 6 Al (Al–O–Al 155 to 160°). Through its 10 O, Am shares faces with 2 Gd and 4 Al, edges with 4 Gd and 4 Al, and corners with 4 Gd and 4 Am.", "The formation energy is relative to ferromagnetic hcp Gd, fcc Al, distorted double hcp Am (antiferromagnetic in r²SCAN, unlike the real metal) and O₂ molecules.", "The relaxed crystal is itself among the listed phases, one built by analogy with a form of SmGd₃Al₄O₁₂.", "The magnetic order is undecided, since the lowest states are too close to rank with confidence.", "The gap depends on the order: in r²SCAN and on the same k-points, another state, with opposed spins and no net moment, has a gap that is 0.05 eV wider.", "Whether the band gap is direct is left open, since the calculated cell is nearly 2 copies of a smaller one, whose bands it folds together. r²SCAN puts the filled 5f levels of americium too high and the empty ones too low, so the real gap may be much wider than r²SCAN's, as it was by 1.5 to 2 eV in our tests of three dioxides.", "Spin–orbit coupling changes the gap by at most a third, and on average narrows the direct gaps by under a third of the least one, so the bands are taken not to be inverted by it."]}, "run_times": {"relaxation_and_ground_state": ["r²SCAN single point (20 atoms, 54 k-points, spin-polarised): 81 s on 4 vCPUs (Intel Xeon).", "r²SCAN single point, 43 runs (spin-polarised): from 18 s (20 atoms, 96 k-points, light settings) to 2.5 min (20 atoms, 192 k-points) on 16 vCPUs, summing to 41 min.", "r²SCAN relaxation (20 atoms, 96 k-points, spin-polarised, 9 steps): 4.1 min on 16 vCPUs (Intel Xeon).", "r²SCAN single point with band energies, 3 runs (20 atoms, spin-polarised): from 43 s (192 k-points, bands at 24 k-points) to 77 s (60 k-points, bands at 18 k-points) on 16 vCPUs, summing to 3.1 min.", "r²SCAN+SOC single point with band energies, 2 runs (20 atoms, 60 k-points): 3.9 min (bands at 18 k-points) and 25 min (with a search for the band edges over many further k-points) on 16 vCPUs (Intel Xeon).", "Together these used 21 vCPU-hours."]}}